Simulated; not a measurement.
{"formula": "CuCrO2", "space_group": "R-3m", "property": "the optical frequencies, with the atoms that move in each", "method": {"name": "lattice dynamics at Γ, starting from the crystal as relaxed in LDA", "program": "our DFT code", "run_in": "LDA", "as_run": ["Our DFT code calculated the vibrations at Γ by perturbation theory in LDA, for the relaxed crystal, in its magnetic order and averaged over that order's domains."], "in_general": "The harmonic frequencies at the zone centre of the primitive cell are calculated in the ground state's own method and magnetic order, for a metal or an insulator. They leave out the longitudinal shift, anharmonicity and the rest of the zone, so they can't show that a crystal is stable. Against 15 or more crystals' measurements, r²SCAN's and HSE06's highest frequency was typically 2 or 3% off, more if soft. Our DFT code gives the force constants, or VASP the forces on displaced atoms, from which our own scripts take them. The scripts impose the crystal's symmetry and the acoustic sum rule, and find the modes."}, "notes": ["Our DFT code calculated the vibrations at Γ by perturbation theory in LDA, for the relaxed crystal, in its magnetic order and averaged over that order's domains."], "values": {"lowest_optical_vibration_at_Γ_in_cm⁻¹": 143, "highest_vibration_at_Γ_without_the_longitudinal_shift_in_cm⁻¹": 732}, "structure": {"cell": {"a": 2.808, "c": 17.308}, "sites": [["Cu", "3a", 0, 0, 0], ["Cr", "3b", 0, 0, 0.5], ["O", "6c", 0, 0, 0.1049]], "relaxed_in": "LDA", "starting_structure": "a measured one from the Crystallography Open Database"}, "notes_on_the_results": {"notes": ["Optical vibrations at Γ in cm⁻¹, each with the element that has the largest share of its kinetic energy: 143 (×2, 57% Cu), 397 (50% Cr), 459 (×2, 100% O), 534 (×2, 67% O), 699 (100% O), 732 (77% O). In a polar crystal these are the transverse frequencies.", "Each element's frequency in cm⁻¹, if one of its atoms moved in every primitive cell, all in step, with the other atoms held, as a root mean square over sites and directions: Cu 219, Cr 346 and O 534. That leaves out the forces between an atom and its own copies, the nearest 2.8 Å away, so an atom that moved alone could be far faster. The root mean square of all the frequencies at Γ, with the three acoustic ones as zero, is 430 cm⁻¹."]}, "run_times": {"this_calculation": ["Our DFT code, LDA DFPT Γ-point phonons with their ground state (16 atoms, 150 k-points, spin-polarised): 9.9 min on 16 vCPUs (Intel Xeon)."]}}